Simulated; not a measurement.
{"molecule": "HfCl2(OMe)2", "what": "How dichlorodimethoxohafnium ionises, takes up an electron and breaks into ions, in the gas", "formula": "C2H6Cl2HfO2", "ligands": {"OMe": "methoxo"}, "about": "Each species is calculated as one molecule in vacuum, in its lowest form found. Molecules are chosen to fill series, and some have never been made.", "series": ["The ions of MCl2(OMe)2, in the gas", "The ions of HfCl2X2, in the gas", "The ions of HfClₙ(OMe)2, in the gas", "The ions of HfCl₄₋ₙ(OMe)ₙ, in the gas", "The ions of HfCl2(OMe)ₙ, in the gas", "Ions by the loss of Cl from MCl2(OMe)2, in the gas", "Ions by the loss of Cl from HfCl2X2, in the gas", "Ions by the loss of Cl from HfCl₄₋ₙ(OMe)ₙ, in the gas", "Ions by the loss of Cl from HfCl2(OMe)ₙ, in the gas", "Ions by the loss of OMe from MCl2(OMe)2, in the gas", "Ions by the loss of X from HfCl2X2, in the gas", "Ions by the loss of OMe from HfClₙ(OMe)2, in the gas", "Ions by the loss of OMe from HfCl₄₋ₙ(OMe)ₙ, in the gas"], "method": {"program": "PySCF 2.15.1, with density fitting. Our own code converges most of its orbitals, by direct minimisation, moves the atoms, and does some of its sums in a faster order.", "structures": "Relaxed in ωB97X-D3(BJ) and def2-TZVP (def2-SVP on C and H past 12 atoms), with core potentials beyond Kr, and with diffuse s and p functions for an anion. Differences of its forces gave the harmonic vibrations. Hirshfeld's charges and spins rest on spherical, spin-restricted Hartree–Fock atoms in their ground configurations, with fractional fillings.", "search": "A neutral's shapes, conformers and spins were searched with the learned potential OrbMol-v2, and then with DFT. Each ion was relaxed in its likely spins, first in def2-SVP, from the neutral's structure, from forms that the potential proposed and, with up to 8 atoms, from stretched and bent ones. It's the lowest form that any start reached, even if its bonds changed. Other isomers weren't searched for, and may lie lower.", "energies": "Differences of single points on those structures, with all electrons and scalar relativity (X2C), in x2c-TZVPPall with diffuse s, p and d functions (on H, x2c-TZVPall with a diffuse s). Each electronic state is the lowest found in ωB97X-D3(BJ), and the other methods start from it. Open shells are unrestricted, and so is a singlet where that was found to lower it. The main method is ωB97M-V, whose VV10 term is added after convergence, and B2GP-PLYP is a double hybrid. Each species has the spin that is lowest in ωB97M-V, unless all three other functionals put another lower. PBE0, and r²SCAN more so, tend to spread a hole or an extra electron too widely, which makes such ions too stable. An anion counts only if it holds its electron, in ωB97M-V and at its own structure, since the energy of one that doesn't depends on the basis.", "CCSD(T)": "On BHandHLYP's determinant of the same state, in x2c-QZVPPall with diffuse s to f functions (on H, x2c-TZVPPall with diffuse s and p). The empty orbitals are cut to the natural ones with fillings over about 10⁻⁴, and MP2 adds the rest. The valence is correlated, with the outer core of groups 1 to 12 and the filled d shell of groups 13 and 14. It isn't extrapolated to a complete basis.", "shared_terms": "Every method's value includes the same spin–orbit shift, from two-component X2C with Boettger's screening, in a split-valence basis, with 30% exact and 70% non-collinear Slater exchange, whose spin part is scaled where a transition metal's spin would otherwise change. In tests that scaling itself lowered a state by up to 0.14 eV (2% of an ionisation energy), and which states had it isn't recorded. The shift can also miss much of a degenerate level's lowering, which matters most in small radicals of heavy metals. Adiabatic values and thresholds are for 0 K, with the same unscaled zero-point energies. Vertical ones have none. An affinity is positive where the anion lies below the neutral.", "neutrals_whose_search_was_refined_in_PBE0-D3(BJ)_in_dft": ["HfCl(OMe)2", "HfCl2(OMe)", "OCH3"]}, "checks_against_measurements": ["On 24 measured vertical ionisation energies of transition metals' compounds (d⁰ and d¹⁰ halides and oxides, metallocenes and two carbonyls), ωB97M-V is off by a mean of 0.22 eV (2.3%), which passes the limit of 5% that was set beforehand, as do its trends. It had no case like this one, so this counts as unchecked.", "On 23 measured adiabatic ionisation energies of transition metals' compounds (small oxides, carbonyls, Cp compounds and three monofluorides), ωB97M-V is off by a mean of 0.22 eV (2.9%), which passes the limit of 5% that was set beforehand, as do its trends. It had no case like this one, so this counts as unchecked.", "On 36 measured adiabatic electron affinities of transition metals' compounds (mostly oxides and carbonyls, with only two halides), ωB97M-V is off by a mean of 0.20 eV (9.8%), which passes the limit of 12% that was set beforehand, as do its trends. It had no case like this one, so this counts as unchecked.", "On 14 measured vertical detachment energies (two thirds of them of metal halides' closed-shell anions), ωB97M-V is off by a mean of 0.13 eV (2.7%), but that is too few to judge. It gave no value for 1 more. Its mean signed error is -2.0%, and its largest is 0.22 eV. Its differences between related molecules are 17% off, and 5 of the 5 that are clearly not zero have the right sign. The other methods' mean errors are PBE0-D3(BJ) 11.1% on 14, r²SCAN-D4 15.0% on 14, B2GP-PLYP-D3(BJ) 5.4% on 14, CCSD(T) 1.2% on 14.", "On 16 measured thresholds of dissociative ionisation (of halomethanes, three hydrides and three carbonyls), ωB97M-V is off by a mean of 0.25 eV (2.1%), which passes the limit of 3% that was set beforehand, as do its trends. It had no case like this one, so this counts as unchecked.", "Vertical affinities and the other thresholds have no check of their own."], "check_of_the_search": "120 of these molecules, of up to 25 atoms, were drawn at random and calculated again from other starts, with twice the search. Of 63 main-group ones, 59 kept their ionisation energies and adiabatic affinity within 0.05 eV (about 0.5% of an ionisation energy), and in 1 a value changed by over 0.2 eV or only one search found the ion. Of 57 with a transition metal, 54 kept their ionisation energies and adiabatic affinity within 0.05 eV (about 0.5% of an ionisation energy), and in none a value changed by over 0.2 eV or only one search found the ion.", "check_in_a_second_code": "Psi4 1.11 repeated ωB97M-V's single points for 56 small molecules drawn at random, from its own first guess and with no search for the electronic state. Of 99 adiabatic ionisation energies and affinities, 88 agree within 0.02 eV (about 0.2% of an ionisation energy, or 1% of an affinity), and 9 differ by over 0.1 eV. In 8 of those Psi4's total energies are the higher, as they would be if it stopped in a higher state. The median difference is 0.3 meV. ", "ionisation": {"vertical_ionisation_energy": {"eV": {"ωB97M-V": 10.73, "PBE0-D3(BJ)": 10.19, "r²SCAN-D4": 9.79, "B2GP-PLYP-D3(BJ)": 10.67, "CCSD(T)": 10.86}, "agreement": "They agree on its sign, and span 1.07 eV (10% of ωB97M-V's).", "of_which_eV": {"spin–orbit": 0.0}}, "adiabatic_ionisation_energy": {"eV": {"ωB97M-V": 10.08, "PBE0-D3(BJ)": 9.9, "r²SCAN-D4": 9.76, "B2GP-PLYP-D3(BJ)": 10.18, "CCSD(T)": 10.25}, "agreement": "They agree on its sign, and span 0.49 eV (5% of ωB97M-V's).", "of_which_eV": {"zero-point": -0.09, "spin–orbit": 0.02}}, "the_ion's_relaxation_from_the_neutral's_structure_in_ωB97M-V_eV": -0.59, "the_orbital_that_is_emptied_in_ωB97M-V": {"percent_on": {"O 2p": 68, "H 1s": 13, "Cl 3p": 10, "C 2p": 7}, "rms_radius_Å": 2.3, "without_that_electron_it_is_a": "doublet"}}, "attachment": {"adiabatic_electron_affinity": {"eV": {"ωB97M-V": 0.13, "PBE0-D3(BJ)": 0.13, "r²SCAN-D4": 0.19, "B2GP-PLYP-D3(BJ)": 0.05, "CCSD(T)": 0.13}, "agreement": "They leave its sign open, as one is within 0.05 eV of zero, and span 0.14 eV (108% of ωB97M-V's).", "of_which_eV": {"zero-point": 0.05, "spin–orbit": -0.05}}, "anion's_vertical_detachment_energy": {"eV": {"ωB97M-V": 1.9, "PBE0-D3(BJ)": 1.92, "r²SCAN-D4": 1.97, "B2GP-PLYP-D3(BJ)": 1.84, "CCSD(T)": 1.87}, "agreement": "They agree on its sign, and span 0.13 eV (7% of ωB97M-V's).", "of_which_eV": {"spin–orbit": 0.01}}, "the_extra_electron's_orbital_in_the_relaxed_anion_in_ωB97M-V": {"percent_on": {"Hf 5d": 58, "Hf 6s": 31, "beyond the free atoms' filled and partly filled shells": 6}, "rms_radius_Å": 1.8, "without_that_electron_it_is_a": "singlet"}, "notes": ["At the neutral's structure, HfCl2(OMe)2⁻ isn't bound in these calculations, so no vertical affinity is given.", "With its dipole of 3.9 D in ωB97M-V, the neutral may hold an electron very weakly at its own structure, farther out than these bases reach."]}, "breaking": {"a_threshold_is": "The least energy that an electron has to bring, for two parts at rest in their lowest forms. An ion can appear later than that, since no barrier or rate of breaking is calculated, and attachment happens only at the molecule's resonances, which aren't calculated either. A negative threshold means that the step gives out energy. To break a bond into neutrals or an ion pair, an electron usually has to excite the molecule first, which can take several eV more than the energy given. Only the breaks that are listed were calculated, and another, such as one within a ligand or the loss of H2 or HX, may need less.", "breaks": [{"parts": [{"species": "HfCl(OMe)2", "name": "chlorodimethoxohafnium", "spins": {"HfCl(OMe)2": "doublet", "HfCl(OMe)2⁺": "singlet", "HfCl(OMe)2⁻": "singlet"}, "in_ωB97M-V_eV": {"adiabatic ionisation energy": 6.5, "adiabatic electron affinity": 0.62}}, {"species": "Cl", "name": "chlorine atom", "spins": {"Cl": "doublet", "Cl⁺": "triplet", "Cl⁻": "singlet"}, "in_ωB97M-V_eV": {"adiabatic ionisation energy": 12.99, "adiabatic electron affinity": 3.59}}], "thresholds": [{"bond dissociation energy at 0 K": "HfCl2(OMe)2 → HfCl(OMe)2 + Cl", "eV": {"ωB97M-V": 5.36, "PBE0-D3(BJ)": 5.27, "r²SCAN-D4": 5.32, "B2GP-PLYP-D3(BJ)": 5.36, "CCSD(T)": 5.32}, "agreement": "They agree on its sign, and span 0.09 eV (2% of ωB97M-V's).", "of_which_eV": {"zero-point": -0.05, "spin–orbit": -0.02}}, {"dissociative ionisation": "e⁻ + HfCl2(OMe)2 → HfCl(OMe)2⁺ + Cl + 2 e⁻", "eV": {"ωB97M-V": 11.86, "PBE0-D3(BJ)": 11.79, "r²SCAN-D4": 11.85, "B2GP-PLYP-D3(BJ)": 11.82, "CCSD(T)": 11.85}, "agreement": "They agree on its sign, and span 0.07 eV (1% of ωB97M-V's).", "of_which_eV": {"zero-point": -0.01, "spin–orbit": -0.05}, "dissociation_energy_of_HfCl2(OMe)2⁺_into_these_in_ωB97M-V_eV": 1.78}, {"dissociative ionisation": "e⁻ + HfCl2(OMe)2 → HfCl(OMe)2 + Cl⁺ + 2 e⁻", "eV": {"ωB97M-V": 18.35, "PBE0-D3(BJ)": 18.25, "r²SCAN-D4": 18.35, "B2GP-PLYP-D3(BJ)": 18.25, "CCSD(T)": 18.22}, "agreement": "They agree on its sign, and span 0.13 eV (1% of ωB97M-V's).", "of_which_eV": {"zero-point": -0.05, "spin–orbit": 0.01}, "dissociation_energy_of_HfCl2(OMe)2⁺_into_these_in_ωB97M-V_eV": 8.27}, {"dissociative attachment": "e⁻ + HfCl2(OMe)2 → HfCl(OMe)2⁻ + Cl", "eV": {"ωB97M-V": 4.74, "PBE0-D3(BJ)": 4.74, "r²SCAN-D4": 4.86, "B2GP-PLYP-D3(BJ)": 4.72, "CCSD(T)": 4.57}, "agreement": "They agree on its sign, and span 0.29 eV (6% of ωB97M-V's).", "of_which_eV": {"zero-point": -0.09, "spin–orbit": -0.01}, "dissociation_energy_of_HfCl2(OMe)2⁻_into_these_in_ωB97M-V_eV": 4.87}, {"dissociative attachment": "e⁻ + HfCl2(OMe)2 → HfCl(OMe)2 + Cl⁻", "eV": {"ωB97M-V": 1.77, "PBE0-D3(BJ)": 1.75, "r²SCAN-D4": 1.75, "B2GP-PLYP-D3(BJ)": 1.85, "CCSD(T)": 1.8}, "agreement": "They agree on its sign, and span 0.10 eV (6% of ωB97M-V's).", "of_which_eV": {"zero-point": -0.05, "spin–orbit": 0.02}, "dissociation_energy_of_HfCl2(OMe)2⁻_into_these_in_ωB97M-V_eV": 1.9}, {"ion pair": "e⁻ + HfCl2(OMe)2 → HfCl(OMe)2⁺ + Cl⁻ + e⁻", "eV": {"ωB97M-V": 8.27, "PBE0-D3(BJ)": 8.27, "r²SCAN-D4": 8.28, "B2GP-PLYP-D3(BJ)": 8.31, "CCSD(T)": 8.32}, "agreement": "They agree on its sign, and span 0.05 eV (1% of ωB97M-V's).", "of_which_eV": {"zero-point": -0.01, "spin–orbit": -0.01}}]}, {"parts": [{"species": "HfCl2(OMe)", "name": "dichloro(methoxo)hafnium", "spins": {"HfCl2(OMe)": "doublet", "HfCl2(OMe)⁺": "singlet", "HfCl2(OMe)⁻": "singlet"}, "in_ωB97M-V_eV": {"adiabatic ionisation energy": 7.12, "adiabatic electron affinity": 0.95}}, {"species": "OCH3", "name": "methoxy radical", "spins": {"OCH3": "doublet", "OCH3⁺": "singlet", "OCH3⁻": "singlet"}, "in_ωB97M-V_eV": {"adiabatic ionisation energy, to OCH3⁺ (rearranged)": 7.17, "adiabatic electron affinity": 1.46}, "notes": ["OCH3⁺ has 1 stretched or broken C–H bond (1.89 Å) and 1 new O–H contact at a bonding distance (0.98 Å).", "In the search's def2-SVP, the lowest form with the neutral's bonds is a triplet 3.5 eV higher, which may not be a minimum."]}], "thresholds": [{"bond dissociation energy at 0 K": "HfCl2(OMe)2 → HfCl2(OMe) + OCH3", "eV": {"ωB97M-V": 5.23, "PBE0-D3(BJ)": 5.06, "r²SCAN-D4": 5.05, "B2GP-PLYP-D3(BJ)": 5.35, "CCSD(T)": 5.34}, "agreement": "They agree on its sign, and span 0.30 eV (6% of ωB97M-V's).", "of_which_eV": {"zero-point": -0.15, "spin–orbit": 0.05}}, {"dissociative ionisation": "e⁻ + HfCl2(OMe)2 → HfCl2(OMe)⁺ + OCH3 + 2 e⁻", "eV": {"ωB97M-V": 12.35, "PBE0-D3(BJ)": 12.17, "r²SCAN-D4": 12.18, "B2GP-PLYP-D3(BJ)": 12.43, "CCSD(T)": 12.48}, "agreement": "They agree on its sign, and span 0.31 eV (3% of ωB97M-V's).", "of_which_eV": {"zero-point": -0.12, "spin–orbit": 0.03}, "dissociation_energy_of_HfCl2(OMe)2⁺_into_these_in_ωB97M-V_eV": 2.27}, {"dissociative ionisation": "e⁻ + HfCl2(OMe)2 → HfCl2(OMe) + OCH3⁺ (rearranged) + 2 e⁻", "eV": {"ωB97M-V": 12.41, "PBE0-D3(BJ)": 12.42, "r²SCAN-D4": 12.49, "B2GP-PLYP-D3(BJ)": 12.52, "CCSD(T)": 12.48}, "agreement": "They agree on its sign, and span 0.11 eV (1% of ωB97M-V's).", "of_which_eV": {"zero-point": -0.04, "spin–orbit": 0.05}, "dissociation_energy_of_HfCl2(OMe)2⁺_into_these_in_ωB97M-V_eV": 2.33}, {"dissociative attachment": "e⁻ + HfCl2(OMe)2 → HfCl2(OMe)⁻ + OCH3", "eV": {"ωB97M-V": 4.28, "PBE0-D3(BJ)": 4.22, "r²SCAN-D4": 4.3, "B2GP-PLYP-D3(BJ)": 4.4, "CCSD(T)": 4.27}, "agreement": "They agree on its sign, and span 0.18 eV (4% of ωB97M-V's).", "of_which_eV": {"zero-point": -0.18, "spin–orbit": 0.05}, "dissociation_energy_of_HfCl2(OMe)2⁻_into_these_in_ωB97M-V_eV": 4.41}, {"dissociative attachment": "e⁻ + HfCl2(OMe)2 → HfCl2(OMe) + OCH3⁻", "eV": {"ωB97M-V": 3.77, "PBE0-D3(BJ)": 3.68, "r²SCAN-D4": 3.66, "B2GP-PLYP-D3(BJ)": 3.85, "CCSD(T)": 3.8}, "agreement": "They agree on its sign, and span 0.19 eV (5% of ωB97M-V's).", "of_which_eV": {"zero-point": -0.18, "spin–orbit": 0.05}, "dissociation_energy_of_HfCl2(OMe)2⁻_into_these_in_ωB97M-V_eV": 3.9}, {"ion pair": "e⁻ + HfCl2(OMe)2 → HfCl2(OMe)⁺ + OCH3⁻ + e⁻", "eV": {"ωB97M-V": 10.88, "PBE0-D3(BJ)": 10.79, "r²SCAN-D4": 10.79, "B2GP-PLYP-D3(BJ)": 10.93, "CCSD(T)": 10.93}, "agreement": "They agree on its sign, and span 0.14 eV (1% of ωB97M-V's).", "of_which_eV": {"zero-point": -0.15, "spin–orbit": 0.03}}]}], "notes": ["In ωB97M-V the lowest dissociative ionisation here is e⁻ + HfCl2(OMe)2 → HfCl(OMe)2⁺ + Cl + 2 e⁻, at 11.86 eV. It's the lowest in the other methods too.", "In ωB97M-V the lowest dissociative attachment here is e⁻ + HfCl2(OMe)2 → HfCl(OMe)2 + Cl⁻, at 1.77 eV. It's the lowest in the other methods too."]}, "structures": [{"species": "HfCl2(OMe)2", "spin": "singlet", "starts_relaxed": {"by the learned potential": 32, "by DFT": 1}, "in_ωB97X-D3(BJ)": {"parts": [{"part": "Hf", "count": 1, "Hirshfeld_charge_e": 0.77}, {"part": "Cl", "count": 2, "distances_Å": {"Hf–Cl": 2.363}, "Hirshfeld_charge_e": -0.23}, {"part": "OMe", "count": 2, "distances_Å": {"Hf–O": 1.895}, "Hirshfeld_charge_e": -0.15}], "angles_degrees": {"Cl–Hf–Cl": [111], "Cl–Hf–O": [109], "O–Hf–O": [110]}, "zero_point_energy_eV": 2.338, "atoms_Å": "Hf 0.000 0.000 0.000; Cl 2.331 -0.365 -0.128; Cl -0.476 2.276 0.417; C -1.311 -1.876 2.368; O -0.709 -1.050 1.409; H -0.542 -2.464 2.897; H -1.857 -1.264 3.105; H -2.020 -2.571 1.888; C -1.411 -0.954 -2.820; O -0.791 -0.501 -1.648; H -0.653 -1.324 -3.530; H -1.970 -0.132 -3.295; H -2.113 -1.774 -2.591"}}, {"species": "HfCl2(OMe)2⁺", "spin": "doublet", "⟨S²⟩_in_ωB97M-V": 0.76, "starts_relaxed": {"by the learned potential": 28, "by DFT": 3}, "in_ωB97X-D3(BJ)": {"parts": [{"part": "Hf", "count": 1, "Hirshfeld_charge_e": 0.87, "Hirshfeld_spin": 0.01}, {"part": "Cl", "count": 2, "distances_Å": {"Hf–Cl": 2.303}, "Hirshfeld_charge_e": -0.12, "Hirshfeld_spin": 0.01}, {"part": "OMe", "count": 1, "distances_Å": {"Hf–O": 2.166}, "Hirshfeld_charge_e": 0.4, "Hirshfeld_spin": 0.95}, {"part": "OMe", "count": 1, "distances_Å": {"Hf–O": 1.854}, "Hirshfeld_charge_e": -0.03, "Hirshfeld_spin": 0.03}], "angles_degrees": {"Cl–Hf–Cl": [115], "Cl–Hf–O": [102, 108, 113, 115], "O–Hf–O": [103]}, "zero_point_energy_eV": 2.248, "atoms_Å": "Hf 0.000 0.000 0.000; Cl 2.301 0.104 0.021; Cl -1.080 1.982 0.477; C -1.496 -1.234 2.684; O -0.613 -1.258 1.653; H -2.023 -2.221 2.707; H -0.890 -1.333 3.625; H -2.168 -0.364 2.703; C -1.165 -1.391 -2.722; O -0.720 -0.868 -1.472; H -0.305 -1.485 -3.399; H -1.914 -0.710 -3.149; H -1.613 -2.380 -2.549"}}, {"species": "HfCl2(OMe)2⁻", "spin": "doublet", "⟨S²⟩_in_ωB97M-V": 0.75, "starts_relaxed": {"by the learned potential": 28, "by DFT": 3}, "in_ωB97X-D3(BJ)": {"parts": [{"part": "Hf", "count": 1, "Hirshfeld_charge_e": 0.43, "Hirshfeld_spin": 0.88}, {"part": "Cl", "count": 1, "distances_Å": {"Hf–Cl": 2.49}, "Hirshfeld_charge_e": -0.37, "Hirshfeld_spin": 0.03}, {"part": "Cl", "count": 1, "distances_Å": {"Hf–Cl": 2.457}, "Hirshfeld_charge_e": -0.37, "Hirshfeld_spin": 0.03}, {"part": "OMe", "count": 2, "distances_Å": {"Hf–O": 1.977}, "Hirshfeld_charge_e": -0.35, "Hirshfeld_spin": 0.03}], "angles_degrees": {"Cl–Hf–Cl": [160], "Cl–Hf–O": [88, 97], "O–Hf–O": [152]}, "zero_point_energy_eV": 2.292, "atoms_Å": "Hf 0.000 0.000 0.000; Cl 0.286 -2.132 -1.255; Cl -0.006 1.594 1.870; C 2.569 0.562 -1.890; O 1.674 0.636 -0.837; H 2.556 -0.443 -2.359; H 2.332 1.305 -2.680; H 3.604 0.764 -1.547; C -3.039 -0.914 -0.645; O -1.949 -0.326 -0.028; H -2.745 -1.831 -1.195; H -3.812 -1.197 0.098; H -3.518 -0.225 -1.372"}}], "run_times": ["search over shapes, conformers and spins, with the learned potential OrbMol-v2 (13 atoms): 25 s on 4 vCPUs (AMD EPYC).", "ωB97X-D3(BJ) relaxations of a neutral species, with its vibrations, and its single points in four functionals and with spin–orbit coupling, and its ions at that structure, its Hartree–Fock orbitals and its dipole in small fields, in PySCF, 3 runs (8 to 13 atoms): 663 to 1,525 s each on 8 vCPUs (AMD EPYC).", "CCSD(T) in a quadruple-zeta basis, in PySCF, 5 runs (13 atoms): 578 to 17,430 s each on 32 vCPUs (Intel Xeon).", "search over the ions' shapes, conformers and spins, with the learned potential OrbMol-v2, 4 runs (5 to 13 atoms): 34 to 46 s each on 4 vCPUs (AMD EPYC, Intel Xeon).", "ωB97X-D3(BJ) relaxations of a cation, with its vibrations, and its single points in four functionals and with spin–orbit coupling, in PySCF, 3 runs (8 to 13 atoms): 402 to 964 s each on 8 vCPUs (AMD EPYC, Intel Xeon).", "ωB97X-D3(BJ) relaxations of an anion, with its vibrations, and its single points in four functionals and with spin–orbit coupling, in PySCF, 3 runs (8 to 13 atoms): 930 to 1,250 s each on 8 vCPUs (AMD EPYC, Intel Xeon).", "CCSD(T) in a quadruple-zeta basis, in PySCF, 12 runs (8 to 12 atoms): 281 to 8,043 s each on 16 vCPUs (AMD EPYC, Intel Xeon).", "ωB97X-D3(BJ) relaxations of a neutral species, with its vibrations, and its single points in four functionals and with spin–orbit coupling, and its ions at that structure, its Hartree–Fock orbitals and its dipole in small fields, in PySCF, 2 runs (1 to 5 atoms): 20 to 64 s each on 4 vCPUs (AMD EPYC).", "CCSD(T) in a quadruple-zeta basis, in PySCF, 6 runs (1 to 5 atoms): 6 to 30 s each on 4 vCPUs (AMD EPYC).", "ωB97X-D3(BJ) relaxations of a cation, with its vibrations, and its single points in four functionals and with spin–orbit coupling, in PySCF, 2 runs (1 to 5 atoms): 14 to 71 s each on 4 vCPUs (AMD EPYC).", "ωB97X-D3(BJ) relaxations of an anion, with its vibrations, and its single points in four functionals and with spin–orbit coupling, in PySCF, 2 runs (1 to 5 atoms): 13 to 70 s each on 4 vCPUs (AMD EPYC)."]}